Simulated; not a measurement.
{"material": "amorphous Hf₉₄Si₆ oxide", "family": "amorphous high-κ oxides", "design": {"base": "Hf", "second": "Si", "second_percent": 6, "third": null, "third_percent": 0, "fourth": null, "fourth_percent": 0, "nitrogen": 0}, "nominal_atomic_percent": {"Hf": 31.33, "O": 66.67, "Si": 2.0}, "method": "One cell of this glass, which learned potentials quenched from the melt and DFT then relaxed. One cell's values scatter about the glass's. Springs kept the hot anions from pairing. So fast a quench leaves more disorder than a real glass has, and the composition may really crystallise or unmix. VASP then calculated the cells in r²SCAN+rVV10 at one k-point, without spin. A cell counts as relaxed if no force is over 0.15 eV/Å. A learned potential proposes how the ions follow a strain or a field, and directions in which it slides are pinned. That can leave one cell's modulus a fifth too high. The moduli are Voigt's averages, an upper bound. Neighbours are counted within 1.32 times the cation's usual distance to its three nearest anions, and their means are over the cations. The mean bond length averages each kind of bond's median. The formation energy is from the elements' crystals and molecules, whose runs had their own cutoff and k-meshes, with no correction. The electrons' responses are plain r²SCAN's. The spectrum is of independent electrons on a finer mesh, with the empty bands raised by HSE06's shift. Tauc's line is fitted where α is 30,000 to 200,000 per cm, and no gap is given where it ends well below the cells' lowest transitions. The index is at 633 nm, from ε∞ in a finite field, with that spectrum's dispersion.", "check_against_measurements": {"summary": "Against measurements on dense films and bulk glasses of oxides and oxynitrides, this method's mean error, and its root-mean-square error in a change, were: density 1% low and 5% (45 cases); Young's modulus 18% low and 21% (29 cases); index 1% high and 3% (34 cases); dielectric constant κ 3% low and 37% (76 cases); Tauc gap 13% low and 23% (31 cases, and 1 with no value). Over amorphous materials of all sorts, they were 1% high and 2% for 50 bond lengths, and 1% high and 13% for 53 coordination numbers. No formation energy or thermal conductivity was compared.", "properties": {"density": {"bar": "met", "least_change_taken_as_resolved": "12%"}, "Young's modulus": {"bar": "missed, with an error in a change of 21% (23% among films), against a bar of 11% and 64% for predicting no change", "least_change_taken_as_resolved": "26%"}, "refractive index": {"bar": "missed, with an error in a change of 4.1% among films, against a bar of 3.5% and 19% for predicting no change", "least_change_taken_as_resolved": "7%"}, "dielectric constant κ": {"bar": "missed, with an error in a change of 37% (45% among films), against a bar of 15% and 90% for predicting no change", "least_change_taken_as_resolved": "57%"}, "Tauc gap": {"bar": "missed, with an error in a change of 23%, against a bar of 9% and 39% for predicting no change", "least_change_taken_as_resolved": "26%"}, "mean bond length": {"bar": "missed, with an error in a change of 2.7% among films, against a bar of 2% and 22% for predicting no change", "least_change_taken_as_resolved": "4%"}, "mean coordination number": {"bar": "missed, with an error in a change of 13% (15% among films), against a bar of 10% and 69% for predicting no change", "least_change_taken_as_resolved": "17%"}}}, "atoms_in_the_cell": {"Hf": 31, "O": 66, "Si": 2}, "density_g_per_cm3": 8.627, "youngs_modulus_gpa": 108.428, "mean_coordination": 6.0, "mean_bond_length_angstrom": 2.071, "formation_energy_ev_per_atom": -3.628, "static_dielectric_constant": 15.682, "refractive_index": 2.025, "tauc_gap_ev": 5.506, "bulk_modulus_gpa": 96.049, "shear_modulus_gpa": 41.326, "electronic_dielectric_constant": 3.984, "hse06_gap_between_levels_at_gamma_ev": 5.238, "failures": [], "structure_from_the_learned_potential": {"cubic_cell_side_angstrom": 10.9, "positions_angstrom": {"Hf": [[4.728, 4.639, 6.833], [8.34, 0.732, 9.848], [8.629, 10.009, 6.646], [7.801, 6.315, 1.848], [4.958, 7.926, 1.283], [1.291, 5.743, 5.727], [10.056, 7.76, 4.669], [6.331, 6.736, 4.765], [5.522, 5.524, 10.406], [2.988, 1.644, 8.005], [7.583, 2.113, 6.859], [10.494, 8.145, 1.052], [5.266, 10.048, 6.055], [5.239, 10.242, 9.186], [2.505, 10.549, 0.105], [1.916, 8.121, 2.905], [8.327, 8.411, 9.961], [5.113, 2.143, 4.638], [3.247, 7.044, 8.718], [0.553, 4.884, 2.402], [4.035, 4.933, 2.84], [8.521, 5.66, 6.985], [1.281, 9.897, 7.24], [1.87, 2.81, 4.656], [5.533, 2.564, 9.927], [2.092, 4.165, 10.589], [10.848, 6.745, 8.7], [8.968, 4.036, 3.85], [10.8, 1.768, 1.657], [10.811, 2.914, 7.827], [8.734, 9.954, 2.812]], "O": [[9.04, 2.145, 8.45], [7.165, 0.2, 2.511], [9.07, 6.834, 0.29], [2.003, 10.603, 9.065], [4.284, 0.2, 7.457], [5.238, 8.264, 5.289], [9.776, 1.296, 0.08], [6.906, 1.775, 0.436], [7.412, 5.243, 3.659], [4.088, 1.005, 9.911], [4.774, 5.342, 4.724], [6.513, 5.697, 6.655], [10.06, 0.408, 2.827], [9.05, 10.104, 8.705], [6.952, 9.97, 10.146], [9.021, 0.931, 6.204], [8.972, 9.498, 0.786], [6.616, 7.269, 0.076], [4.806, 5.781, 8.533], [6.488, 0.777, 5.62], [10.512, 8.295, 9.89], [0.779, 3.748, 6.165], [8.55, 9.35, 4.727], [8.655, 7.061, 8.453], [5.619, 5.409, 1.587], [4.316, 0.297, 4.519], [4.417, 3.116, 8.239], [10.532, 6.554, 6.638], [9.001, 7.65, 2.758], [6.024, 2.536, 2.92], [0.439, 3.677, 0.716], [2.964, 9.788, 2.982], [1.525, 7.951, 7.973], [1.328, 7.5, 4.738], [8.7, 3.758, 6.042], [6.377, 7.656, 2.775], [4.17, 3.899, 10.713], [10.513, 9.227, 6.374], [9.376, 4.96, 2.068], [1.518, 9.005, 0.873], [8.287, 6.988, 5.502], [3.943, 6.91, 10.687], [3.645, 7.055, 2.582], [6.619, 1.328, 8.631], [1.694, 0.917, 4.158], [0.016, 8.933, 3.112], [4.325, 8.657, 8.443], [6.708, 9.675, 7.399], [8.536, 2.527, 2.533], [10.137, 4.758, 8.344], [3.59, 3.01, 3.51], [0.816, 6.743, 1.826], [2.038, 4.895, 4.042], [6.044, 3.223, 6.044], [2.908, 5.743, 6.927], [3.387, 2.603, 6.047], [1.696, 1.145, 1.035], [1.133, 1.144, 7.117], [2.56, 9.841, 5.708], [10.404, 5.603, 4.275], [1.603, 5.845, 9.608], [1.572, 2.895, 9.031], [6.724, 4.148, 9.693], [2.496, 4.754, 1.577], [4.387, 9.616, 0.28], [0.115, 3.085, 3.409]], "Si": [[7.17, 1.759, 2.079], [2.783, 10.672, 4.306]]}}, "structure_relaxed_by_dft": {"cubic_cell_side_angstrom": 10.855, "positions_angstrom": {"Hf": [[4.715, 4.634, 6.804], [8.297, 0.732, 9.829], [8.58, 9.958, 6.627], [7.794, 6.274, 1.826], [4.94, 7.902, 1.302], [1.291, 5.722, 5.705], [10.017, 7.732, 4.652], [6.326, 6.696, 4.737], [5.508, 5.524, 10.352], [2.961, 1.656, 7.971], [7.529, 2.088, 6.858], [10.461, 8.13, 1.029], [5.197, 9.973, 6.049], [5.214, 10.211, 9.145], [2.505, 10.531, 0.102], [1.911, 8.081, 2.885], [8.279, 8.382, 9.915], [5.088, 2.132, 4.638], [3.229, 7.023, 8.678], [0.557, 4.87, 2.395], [4.028, 4.878, 2.821], [8.499, 5.626, 6.974], [1.283, 9.851, 7.198], [1.852, 2.777, 4.639], [5.497, 2.558, 9.898], [2.07, 4.121, 10.547], [10.795, 6.714, 8.681], [8.941, 4.01, 3.855], [10.755, 1.76, 1.665], [10.729, 2.876, 7.764], [8.681, 9.902, 2.802]], "O": [[8.955, 2.153, 8.449], [7.111, 0.214, 2.525], [9.063, 6.788, 0.26], [1.966, 10.577, 9.024], [4.237, 0.217, 7.429], [5.2, 8.202, 5.258], [9.768, 1.255, 0.078], [6.879, 1.783, 0.443], [7.386, 5.212, 3.639], [4.048, 1.017, 9.882], [4.764, 5.289, 4.7], [6.499, 5.667, 6.63], [10.007, 0.407, 2.837], [9.006, 10.073, 8.668], [6.915, 9.937, 10.116], [9.006, 0.932, 6.216], [8.913, 9.46, 0.782], [6.603, 7.254, 0.07], [4.804, 5.788, 8.487], [6.457, 0.759, 5.627], [10.466, 8.293, 9.836], [0.773, 3.742, 6.141], [8.497, 9.306, 4.714], [8.618, 7.05, 8.407], [5.613, 5.421, 1.58], [4.329, 0.279, 4.482], [4.381, 3.124, 8.218], [10.489, 6.515, 6.615], [8.967, 7.621, 2.742], [6.003, 2.584, 2.922], [0.414, 3.663, 0.711], [3.003, 9.732, 2.924], [1.506, 7.914, 7.933], [1.321, 7.473, 4.712], [8.683, 3.723, 6.024], [6.372, 7.64, 2.77], [4.163, 3.897, 10.688], [10.464, 9.176, 6.354], [9.348, 4.935, 2.061], [1.513, 8.986, 0.866], [8.265, 6.945, 5.475], [3.934, 6.901, 10.636], [3.63, 6.996, 2.577], [6.552, 1.297, 8.606], [1.699, 0.885, 4.111], [0.014, 8.91, 3.091], [4.286, 8.644, 8.343], [6.659, 9.618, 7.381], [8.52, 2.517, 2.513], [10.079, 4.728, 8.312], [3.559, 2.957, 3.483], [0.819, 6.722, 1.809], [2.045, 4.859, 4.029], [6.025, 3.208, 6.044], [2.905, 5.736, 6.9], [3.382, 2.599, 6.017], [1.715, 1.185, 1.036], [1.119, 1.142, 7.041], [2.589, 9.773, 5.665], [10.369, 5.575, 4.258], [1.598, 5.814, 9.581], [1.53, 2.887, 8.976], [6.697, 4.132, 9.626], [2.481, 4.727, 1.564], [4.368, 9.577, 0.255], [0.114, 3.069, 3.403]], "Si": [[7.135, 1.771, 2.085], [2.801, 10.608, 4.257]]}}, "run_times": ["melt and quench on the learned potential PET-MAD-S 1.6 (with VASP's single points, to correct its pressure), 6 runs (99 atoms): 3,833 to 8,367 s each on 4 vCPUs (AMD EPYC, Intel Xeon).", "r²SCAN+rVV10 relaxation in VASP, 6 runs (99 atoms): 247 to 392 s each on 16 vCPUs (AMD EPYC, Intel Xeon).", "r²SCAN response to a field in VASP, 4 runs (99 atoms): 1,211 to 1,835 s each on 16 vCPUs (AMD EPYC).", "r²SCAN+rVV10 force constants in VASP, 4 runs (99 atoms): 542 to 768 s each on 16 vCPUs (AMD EPYC).", "r²SCAN+rVV10 elastic constants in VASP, 6 runs (99 atoms): 840 to 1,794 s each on 16 vCPUs (AMD EPYC, Intel Xeon).", "HSE06 levels in VASP, 4 runs (99 atoms): 193 to 329 s each on 16 vCPUs (AMD EPYC).", "r²SCAN optical spectrum in VASP, 4 runs (99 atoms): 517 to 1,140 s each on 16 vCPUs (AMD EPYC)."]}